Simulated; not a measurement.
{"material": "V₃Pd on InP(110)", "family": "metallic compounds on III–V and II–VI semiconductors", "design": {"semiconductor": "InP", "face": "(110)", "contact": "V3Pd"}, "name": "V₃Pd on InP(110)", "semiconductor": "InP", "semiconductor_face": "(110)", "contact": "V3Pd", "contact_structure": "relaxed from COD 1523039", "contact_space_group": "Pm-3n", "spin": "none, so any magnetic order is left out", "terminating_element": null, "segregated_element": null, "method": "Periodic cells of alternating semiconductor and contact, each with two interfaces and its own orientation of the contact, which takes the strain. The learned potential PET-MAD chose each cell's endings and arrangement. Our DFT code then relaxed all but the semiconductor's middle in r²SCAN (PAW, 480 eV). A barrier joins r²SCAN's Fermi level to the bulk's HSE06 band edges through the electrostatic potential in that middle, with spin–orbit coupling in the valence edge. It and the interface energy are means of the cell's two interfaces. The interface energy is against the bulk semiconductor and the strained contact, whose strain energy is the learned potential's, at the chemical potentials given, which are in the middle of any range that is left free, and against the pure element for any added atoms. That with no reservoir has each cell at the potentials that favour it least, of those that the two crystals allow. A relaxation has settled once its forces are under 0.12 eV/Å and the next step promises under 0.03 eV, or once they are under 0.35 eV/Å and two steps have gained under 0.03 eV.", "check_against_measurements": {"summary": "This method failed its comparison with measurements on such contacts. Against 47 published barriers of cleanly laid contacts on III–V crystals, nearly all pure metals and two on an antimony-covered face, it was 0.30 eV off (root mean square), and 0.19 eV too low on average. The difference between two contacts on one crystal was 0.22 eV off, which is worse than the 0.17 eV of predicting none, though the difference between two semiconductors under one metal did beat that. These compounds, the ordered alloys and interface energies are unchecked. So these values are this method's, and aren't known to be a real contact's.", "properties": {}}, "notes": ["every interface is clean and at 0 K; the search lets the outer 3 to 4 Å of each crystal mix, which for a reactive metal can take up most or all of the contact, as that may be only 11 Å thick", "the search is short and can miss the lowest arrangement, and the barriers have no image lowering or band bending", "the k-mesh is shifted to leave out the zone's centre, so states at a band's very edge aren't sampled; a negative barrier means that the Fermi level lies in the band, and its size is rough", "VASP supplied the band edges' small steps from the k-mesh to the true extrema, and the spin–orbit shift"], "caution": "Some of these results are doubtful; see the notes after them.", "electron_barrier_eV": 0.32, "hole_barrier_eV": 1.02, "hse06_band_gap_eV": 1.34, "interface_energy_J_per_m2": 0.26, "interface_energy_with_no_reservoir_J_per_m2": 0.5, "values_are": "means over the cells", "cells_without_a_result": 0, "barrier_standard_error_eV": 0.14, "barrier_standard_error_is": "from the 0.14 eV by which such a contact's cells usually scatter", "chemical_potentials_against_the_elements_eV": {"In": -0.38, "P": -0.38, "V": -0.09, "Pd": -0.28}, "cells": [{"contact_face": "(110)", "contact_strains_percent": [0.8, 0.8], "area_angstrom2": 98.6, "formula": "In52P56Pd29V72", "electron_barrier_eV": 0.32, "hole_barrier_eV": 1.02, "interface_energy_J_per_m2": 0.26, "rough_electron_barriers_at_the_semiconductors_upper_and_lower_faces_from_the_field_in_its_middle_eV": [0.23, 0.4], "k_mesh": [4, 2, 1], "largest_force_eV_per_angstrom": 0.063, "relaxation_settled": true, "thickest_mixed_layer_angstrom": 1.5, "contact_atoms": 101, "contact_atoms_over_3.6_angstrom_from_the_semiconductors": 64, "structure_from_the_learned_potential": {"lattice_angstrom": [[8.349, 0.0, 0.0], [0.0, 11.807, 0.0], [-2.952, 3.071, 41.497]], "species": ["V", "V", "V", "V", "V", "V", "V", "V", "V", "V", "V", "V", "V", "V", "Pd", "V", "V", "V", "P", "P", "Pd", "Pd", "Pd", "V", "P", "P", "P", "Pd", "In", "In", "P", "In", "In", "P", "In", "In", "P", "In", "In", "P", "P", "P", "In", "P", "In", "P", "P", "In", "In", "In", "In", "In", "In", "P", "P", "P", "P", "In", "In", "In", "In", "P", "P", "P", "P", "In", "In", "In", "In", "P", "P", "P", "P", "In", "In", "In", "In", "P", "P", "P", "P", "In", "In", "In", "In", "P", "P", "P", "P", "In", "In", "In", "In", "P", "P", "P", "P", "P", "In", "P", "P", "In", "In", "In", "P", "P", "In", "In", "In", "P", "P", "In", "P", "P", "P", "In", "P", "P", "In", "In", "In", "In", "In", "In", "P", "P", "In", "P", "P", "P", "P", "Pd", "Pd", "Pd", "Pd", "Pd", "Pd", "V", "V", "V", "V", "V", "V", "V", "V", "V", "V", "V", "V", "V", "V", "V", "V", "V", "V", "Pd", "Pd", "Pd", "Pd", "Pd", "Pd", "V", "V", "V", "V", "V", "V", "V", "V", "V", "V", "V", "V", "V", "V", "V", "V", "V", "V", "Pd", "Pd", "Pd", "Pd", "Pd", "Pd", "V", "V", "V", "V", "V", "V", "V", "V", "V", "V", "V", "V", "V", "V", "V", "V", "V", "V", "Pd", "Pd", "Pd", "Pd", "Pd", "Pd"], "cartesian_positions_angstrom": [[5.07, 3.108, -15.673], [2.315, 10.015, -15.544], [7.859, 10.998, -15.462], [2.309, 7.026, -15.438], [5.041, 6.053, -15.442], [7.864, 2.128, -15.362], [0.812, 4.549, -14.711], [6.491, 8.451, -14.666], [7.8, 6.534, -14.665], [5.031, 10.446, -14.575], [2.268, 2.618, -14.512], [3.72, 0.647, -14.504], [1.031, 0.178, -13.82], [1.012, 9.077, -13.781], [6.578, 4.103, -13.794], [3.591, 8.125, -13.732], [3.728, 4.982, -13.728], [6.374, 1.154, -13.706], [4.509, 2.726, -13.445], [2.906, 10.478, -13.274], [7.216, 10.424, -12.992], [1.544, 6.524, -12.926], [5.729, 6.61, -12.861], [0.117, 2.344, -12.755], [1.786, 4.118, -12.591], [7.876, 7.792, -12.492], [5.364, 9.009, -12.449], [4.769, 11.451, -11.885], [2.736, 1.444, -11.751], [7.675, 5.12, -11.615], [6.569, 1.429, -11.377], [0.28, 11.726, -11.138], [3.6, 6.419, -11.117], [4.191, 10.557, -9.629], [2.427, 8.654, -9.538], [2.1, 2.975, -9.39], [4.127, 4.53, -9.377], [6.223, 9.066, -9.432], [6.159, 2.946, -9.327], [8.296, 4.394, -9.284], [0.224, 10.106, -9.27], [6.248, 7.436, -7.395], [4.166, 11.767, -7.364], [2.1, 1.474, -7.312], [0.038, 11.788, -7.297], [6.26, 1.426, -7.285], [2.119, 7.395, -7.291], [8.345, 5.978, -7.28], [4.183, 5.921, -7.256], [2.087, 2.952, -5.218], [2.087, 8.855, -5.218], [6.262, 2.952, -5.218], [6.262, 8.855, -5.218], [0.0, 10.331, -5.218], [0.0, 4.428, -5.218], [4.174, 10.331, -5.218], [4.174, 4.428, -5.218], [4.174, 5.904, -3.131], [4.174, 0.0, -3.131], [0.0, 5.904, -3.131], [0.0, 0.0, -3.131], [2.087, 1.476, -3.131], [2.087, 7.38, -3.131], [6.262, 1.476, -3.131], [6.262, 7.38, -3.131], [6.262, 8.855, -1.044], [6.262, 2.952, -1.044], [2.087, 8.855, -1.044], [2.087, 2.952, -1.044], [4.174, 4.428, -1.044], [4.174, 10.331, -1.044], [0.0, 4.428, -1.044], [0.0, 10.331, -1.044], [0.0, 0.0, 1.044], [0.0, 5.904, 1.044], [4.174, 0.0, 1.044], [4.174, 5.904, 1.044], [6.262, 7.38, 1.044], [6.262, 1.476, 1.044], [2.087, 7.38, 1.044], [2.087, 1.476, 1.044], [2.087, 2.952, 3.131], [2.087, 8.855, 3.131], [6.262, 2.952, 3.131], [6.262, 8.855, 3.131], [0.0, 10.331, 3.131], [0.0, 4.428, 3.131], [4.174, 10.331, 3.131], [4.174, 4.428, 3.131], [4.174, 5.904, 5.218], [4.174, 0.0, 5.218], [0.0, 5.904, 5.218], [0.0, 0.0, 5.218], [2.087, 1.476, 5.218], [2.087, 7.38, 5.218], [6.262, 1.476, 5.218], [6.262, 7.38, 5.218], [4.2, 4.35, 7.254], [2.054, 8.902, 7.266], [8.338, 4.387, 7.273], [4.167, 10.339, 7.287], [6.253, 8.863, 7.308], [2.078, 2.933, 7.31], [6.284, 2.88, 7.364], [8.32, 10.375, 7.363], [2.083, 7.316, 9.252], [8.307, 5.936, 9.272], [4.159, 5.839, 9.283], [4.186, 0.068, 9.305], [6.225, 7.374, 9.409], [2.076, 1.49, 9.45], [0.016, 11.79, 9.512], [6.27, 1.492, 9.59], [4.236, 10.273, 11.257], [8.21, 4.372, 11.284], [2.274, 8.59, 11.445], [4.024, 4.594, 11.48], [0.206, 10.151, 11.53], [2.034, 3.013, 11.516], [6.351, 8.838, 11.526], [6.037, 3.058, 11.702], [3.498, 6.647, 13.152], [3.956, 11.379, 13.453], [7.939, 5.485, 13.47], [2.021, 1.771, 13.836], [6.01, 7.705, 13.886], [0.627, 10.942, 13.914], [6.302, 3.142, 14.52], [6.451, 0.188, 14.623], [1.1, 8.137, 14.816], [3.536, 4.491, 14.851], [4.235, 1.86, 14.957], [8.274, 1.733, 14.977], [5.614, 5.588, 14.996], [6.851, 9.614, 15.115], [1.578, 5.784, 15.148], [2.849, 9.628, 15.172], [7.639, 7.136, 15.859], [2.008, 3.152, 15.896], [2.174, 0.306, 15.916], [4.817, 8.054, 16.042], [7.775, 4.221, 16.061], [4.86, 11.123, 16.12], [6.274, 1.727, 16.745], [4.947, 3.702, 16.803], [7.722, 11.554, 16.777], [0.686, 9.613, 16.811], [2.145, 7.669, 16.962], [3.585, 5.72, 16.952], [3.53, 1.269, 17.564], [6.29, 6.17, 17.606], [0.703, 2.213, 17.6], [6.254, 9.085, 17.644], [0.751, 5.2, 17.678], [3.506, 10.091, 17.713], [1.45, 11.601, 18.451], [4.239, 7.66, 18.598], [7.0, 3.701, 18.488], [5.623, 11.587, 18.523], [0.001, 7.639, 18.473], [2.81, 3.688, 18.456], [7.694, 1.252, 19.286], [2.115, 9.138, 19.327], [4.914, 5.168, 19.33], [7.702, 10.111, 19.294], [2.106, 6.158, 19.335], [4.912, 2.237, 19.294], [4.924, 9.636, 20.198], [7.679, 5.664, 20.161], [2.131, 1.735, 20.142], [6.316, 7.643, 20.187], [0.73, 3.696, 20.153], [3.523, 11.6, 20.164], [6.305, 0.277, 21.035], [0.714, 8.127, 21.007], [3.504, 4.196, 20.994], [0.752, 11.113, 21.004], [3.525, 7.162, 21.053], [6.293, 3.211, 21.006], [7.012, 9.632, 21.841], [1.416, 5.668, 21.835], [4.21, 1.751, 21.849], [2.816, 9.625, 21.845], [5.6, 5.667, 21.853], [0.043, 1.754, 21.832], [4.917, 11.109, 22.678], [7.68, 7.166, 22.671], [2.135, 3.213, 22.658], [4.908, 8.142, 22.673], [7.703, 4.212, 22.671], [2.115, 0.265, 22.666], [2.083, 7.657, 23.483], [4.916, 3.708, 23.547], [7.707, 11.585, 23.511], [3.515, 5.641, 23.507], [6.298, 1.766, 23.517], [0.73, 9.616, 23.531], [3.484, 10.126, 24.378], [6.289, 6.162, 24.396], [0.766, 2.242, 24.357], [6.314, 9.16, 24.368], [0.693, 5.167, 24.336], [3.534, 1.249, 24.408], [4.188, 7.662, 25.111], [7.018, 3.739, 25.198], [1.416, 11.581, 25.214], [0.011, 7.641, 25.204], [2.806, 3.694, 25.202], [5.626, 11.592, 25.206]]}, "structure_relaxed_in_r2scan": {"lattice_angstrom": [[8.349, 0.0, 0.0], [0.0, 11.807, 0.0], [-2.919, 3.092, 41.533]], "species": ["V", "V", "V", "V", "V", "V", "V", "V", "V", "V", "V", "V", "V", "V", "Pd", "V", "V", "V", "P", "P", "Pd", "Pd", "Pd", "V", "P", "P", "P", "Pd", "In", "In", "P", "In", "In", "P", "In", "In", "P", "In", "In", "P", "P", "P", "In", "P", "In", "P", "P", "In", "In", "In", "In", "In", "In", "P", "P", "P", "P", "In", "In", "In", "In", "P", "P", "P", "P", "In", "In", "In", "In", "P", "P", "P", "P", "In", "In", "In", "In", "P", "P", "P", "P", "In", "In", "In", "In", "P", "P", "P", "P", "In", "In", "In", "In", "P", "P", "P", "P", "P", "In", "P", "P", "In", "In", "In", "P", "P", "In", "In", "In", "P", "P", "In", "P", "P", "P", "In", "P", "P", "In", "In", "In", "In", "In", "In", "P", "P", "In", "P", "P", "P", "P", "Pd", "Pd", "Pd", "Pd", "Pd", "Pd", "V", "V", "V", "V", "V", "V", "V", "V", "V", "V", "V", "V", "V", "V", "V", "V", "V", "V", "Pd", "Pd", "Pd", "Pd", "Pd", "Pd", "V", "V", "V", "V", "V", "V", "V", "V", "V", "V", "V", "V", "V", "V", "V", "V", "V", "V", "Pd", "Pd", "Pd", "Pd", "Pd", "Pd", "V", "V", "V", "V", "V", "V", "V", "V", "V", "V", "V", "V", "V", "V", "V", "V", "V", "V", "Pd", "Pd", "Pd", "Pd", "Pd", "Pd"], "cartesian_positions_angstrom": [[5.024, 3.076, -15.673], [2.31, 10.03, -15.556], [7.803, 10.992, -15.546], [2.268, 6.981, -15.485], [5.032, 6.042, -15.466], [7.849, 2.11, -15.375], [0.762, 4.497, -14.76], [6.485, 8.462, -14.724], [7.773, 6.514, -14.7], [5.003, 10.396, -14.664], [2.215, 2.605, -14.544], [3.705, 0.647, -14.574], [1.018, 0.139, -13.871], [1.043, 9.094, -13.778], [6.529, 4.103, -13.808], [3.562, 8.126, -13.798], [3.716, 4.964, -13.732], [6.405, 1.144, -13.757], [4.477, 2.688, -13.413], [2.927, 10.501, -13.284], [7.176, 10.438, -13.092], [1.538, 6.497, -13.011], [5.68, 6.621, -12.885], [0.204, 2.323, -12.778], [1.79, 4.123, -12.628], [7.847, 7.843, -12.555], [5.318, 9.018, -12.522], [4.752, 11.423, -11.904], [2.732, 1.405, -11.751], [7.671, 5.158, -11.667], [6.621, 1.506, -11.402], [0.241, 11.667, -11.196], [3.574, 6.427, -11.139], [4.21, 10.548, -9.637], [2.46, 8.607, -9.559], [2.104, 2.981, -9.414], [4.128, 4.554, -9.404], [6.262, 9.147, -9.255], [6.171, 2.981, -9.34], [8.303, 4.423, -9.321], [0.27, 10.11, -9.268], [6.249, 7.411, -7.354], [4.16, 11.777, -7.366], [2.099, 1.49, -7.313], [0.045, 11.796, -7.301], [6.258, 1.439, -7.303], [2.118, 7.406, -7.282], [8.362, 5.97, -7.287], [4.162, 5.91, -7.263], [2.087, 2.952, -5.218], [2.087, 8.855, -5.218], [6.262, 2.952, -5.218], [6.262, 8.855, -5.218], [0.0, 10.331, -5.218], [0.0, 4.428, -5.218], [4.174, 10.331, -5.218], [4.174, 4.428, -5.218], [4.174, 5.904, -3.131], [4.174, 0.0, -3.131], [0.0, 5.904, -3.131], [0.0, 0.0, -3.131], [2.087, 1.476, -3.131], [2.087, 7.38, -3.131], [6.262, 1.476, -3.131], [6.262, 7.38, -3.131], [6.262, 8.855, -1.044], [6.262, 2.952, -1.044], [2.087, 8.855, -1.044], [2.087, 2.952, -1.044], [4.174, 4.428, -1.044], [4.174, 10.331, -1.044], [0.0, 4.428, -1.044], [0.0, 10.331, -1.044], [0.0, 0.0, 1.044], [0.0, 5.904, 1.044], [4.174, 0.0, 1.044], [4.174, 5.904, 1.044], [6.262, 7.38, 1.044], [6.262, 1.476, 1.044], [2.087, 7.38, 1.044], [2.087, 1.476, 1.044], [2.087, 2.952, 3.131], [2.087, 8.855, 3.131], [6.262, 2.952, 3.131], [6.262, 8.855, 3.131], [0.0, 10.331, 3.131], [0.0, 4.428, 3.131], [4.174, 10.331, 3.131], [4.174, 4.428, 3.131], [4.174, 5.904, 5.218], [4.174, 0.0, 5.218], [0.0, 5.904, 5.218], [0.0, 0.0, 5.218], [2.087, 1.476, 5.218], [2.087, 7.38, 5.218], [6.262, 1.476, 5.218], [6.262, 7.38, 5.218], [4.197, 4.352, 7.251], [2.05, 8.894, 7.276], [8.336, 4.389, 7.272], [4.164, 10.331, 7.282], [6.255, 8.858, 7.32], [2.076, 2.928, 7.323], [6.284, 2.88, 7.376], [8.317, 10.373, 7.355], [2.074, 7.313, 9.26], [8.299, 5.918, 9.295], [4.152, 5.834, 9.292], [4.189, 0.059, 9.309], [6.219, 7.368, 9.413], [2.072, 1.477, 9.447], [0.006, 11.776, 9.523], [6.265, 1.492, 9.586], [4.238, 10.269, 11.267], [8.207, 4.353, 11.314], [2.258, 8.617, 11.439], [4.023, 4.591, 11.492], [0.184, 10.159, 11.551], [2.042, 3.004, 11.512], [6.342, 8.82, 11.545], [6.029, 3.037, 11.732], [3.461, 6.648, 13.136], [3.963, 11.346, 13.474], [7.949, 5.515, 13.483], [2.047, 1.792, 13.836], [5.965, 7.723, 13.898], [0.674, 10.975, 13.934], [6.298, 3.168, 14.539], [6.444, 0.188, 14.64], [1.025, 8.18, 14.833], [3.526, 4.501, 14.87], [4.208, 1.825, 14.917], [8.268, 1.804, 14.947], [5.623, 5.564, 14.958], [6.891, 9.63, 15.146], [1.578, 5.808, 15.174], [2.872, 9.632, 15.188], [7.593, 7.093, 15.876], [1.975, 3.15, 15.862], [2.162, 0.347, 15.956], [4.881, 8.058, 16.077], [7.744, 4.248, 16.1], [4.841, 11.113, 16.129], [6.258, 1.714, 16.72], [4.921, 3.695, 16.774], [7.757, 11.595, 16.758], [0.69, 9.606, 16.853], [2.134, 7.692, 16.938], [3.61, 5.754, 16.921], [3.544, 1.296, 17.563], [6.266, 6.188, 17.584], [0.691, 2.215, 17.577], [6.277, 9.126, 17.671], [0.786, 5.236, 17.687], [3.498, 10.102, 17.736], [1.463, 11.622, 18.482], [4.223, 7.691, 18.615], [7.011, 3.722, 18.495], [5.616, 11.577, 18.524], [-0.014, 7.621, 18.482], [2.801, 3.71, 18.452], [7.671, 1.246, 19.285], [2.102, 9.147, 19.322], [4.906, 5.177, 19.321], [7.715, 10.132, 19.278], [2.115, 6.184, 19.326], [4.944, 2.251, 19.282], [4.924, 9.648, 20.207], [7.684, 5.668, 20.162], [2.127, 1.748, 20.137], [6.309, 7.658, 20.189], [0.73, 3.706, 20.145], [3.53, 11.612, 20.159], [6.317, 0.285, 21.024], [0.721, 8.137, 21.01], [3.506, 4.206, 20.986], [0.745, 11.121, 21.009], [3.507, 7.154, 21.059], [6.289, 3.222, 21.009], [7.013, 9.632, 21.842], [1.411, 5.673, 21.84], [4.209, 1.753, 21.834], [2.822, 9.64, 21.851], [5.596, 5.677, 21.848], [0.047, 1.763, 21.829], [4.927, 11.108, 22.706], [7.674, 7.165, 22.678], [2.145, 3.237, 22.665], [4.915, 8.152, 22.687], [7.69, 4.214, 22.659], [2.128, 0.277, 22.666], [2.089, 7.66, 23.496], [4.915, 3.707, 23.524], [7.707, 11.593, 23.517], [3.506, 5.661, 23.504], [6.295, 1.756, 23.519], [0.724, 9.609, 23.524], [3.508, 10.127, 24.414], [6.287, 6.165, 24.384], [0.771, 2.254, 24.345], [6.306, 9.161, 24.379], [0.684, 5.162, 24.329], [3.537, 1.237, 24.4], [4.179, 7.65, 25.125], [7.019, 3.748, 25.17], [1.405, 11.561, 25.185], [0.014, 7.639, 25.205], [2.823, 3.702, 25.195], [5.673, 11.613, 25.234]]}}], "notes_on_the_results": {"notes": ["in cell 1 the two interfaces together are rich in the semiconductor's anions, as the search could choose among a face's endings and add atoms; a real contact with fewer to draw on could have another barrier", "in its cell the two crystals have mixed, so the interface isn't abrupt: the barrier there is that of the mixed layer found, and not of the contact's own crystal and face, and the interface energy includes the heat of that reaction, as far as this thin cell and short search let it go", "the search could add or remove atoms at the chemical potentials given, as if from a reservoir, and the interface energy includes what that gained; had the two crystals been their only source, with pure elements left over, the same cells would give 0.50 J/m², or less if those elements reacted in turn"]}, "run_times": ["structure search with the learned potential PET-MAD, 2 runs (150 to 209 atoms): 1,231 to 1,440 s each on 16 vCPUs (AMD EPYC).", "r²SCAN relaxation in our DFT code (209 atoms): 338 s on 60 vCPUs (Intel Xeon).", "r²SCAN single point in our DFT code (209 atoms): 557 s on 60 vCPUs (AMD EPYC)."]}